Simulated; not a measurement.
{"material": "amorphous Hf₀.₈Be₀.₂O₁.₈ on 4H-SiC", "family": "amorphous insulators on GaN and silicon carbide", "design": {"channel": "4H-SiC", "host": "Hf", "guest": "Be", "share": 0.2, "nitrogen": 0}, "what": "one periodic stack of amorphous Hf₀.₈Be₀.₂O₁.₈ and 4H-SiC(0001), with two interfaces", "formula": "Be7Hf28C120H24O75Si120", "method": "Quenched from the melt with the learned potential PET-MAD, and partly relaxed in r²SCAN with the channel's inner planes held. The barriers use this stack's line-up, HSE06 edges for the channel, and dielectric-dependent PBE0 edges for the vibrating glass. The channel is two mirrored halves, whose backs are capped with hydrogen and face each other across a gap.", "check_against_measurements": {"summary": "Barriers for holes were compared with 18 photoemission values from three groups, mostly of simple oxides on GaN. A change of insulator within one group's values was 0.63 eV off, against 1.03 eV for predicting no change, but among the metal oxides alone it was hardly better than predicting no change. Barriers for electrons failed the same check (1.6 eV off, no better than no change), and oxynitrides, the interface's own dipole and the other properties are unchecked.", "properties": {"barrier for holes": {"bar": "missed, with an error in a change of 0.63 eV, where 0.5 was allowed and predicting no change gives 1.03", "least_change_taken_as_resolved": "0.65 eV"}}, "failed": {"barrier for electrons": "an error in a change of 1.63 eV, against a bar of 0.50 and 1.60 for predicting no change"}}, "caveats": ["The hybrid's gaps of these glasses can miss those of real films by about 2 eV either way. Silica's is 9.9 eV against a measured 8.9 (Afanas'ev and Stesmans, 2000), and MgO's barriers on GaN are 2.3 eV for holes and 0.1 for electrons, against a measured 1.2 and 2.8 (Supardan and colleagues, 2019)."], "caution": "Some of these results are doubtful; see the notes after them.", "against_photoemission": "This very pair wasn't compared. In the check's HfO₂ on 4H-SiC, the insulator's conduction edge over the channel's valence edge is 0.23 eV above one group's measured value, and the barrier for holes is 0.57 eV above one group's measured value. This design may miss by another amount.", "quench_ps": 13.8, "barriers_ev": {"electrons": 0.784, "holes": 2.341}, "r2scan_gap_at_one_k_point_ev": 2.788, "largest_force_left_ev_angstrom": 0.185, "structure_from_learned_potential": {"lattice_angstrom": [[9.228, 5.328, 0.0], [-9.228, 5.328, 0.0], [0.0, 0.0, 43.971]], "sites_fractional": [["Si", 0.0003, 0.509, 0.6233], ["Si", 0.1671, 0.8394, 0.6244], ["Si", 0.0017, 0.0054, 0.624], ["Si", 0.1691, 0.3413, 0.6248], ["Si", 0.336, 0.6762, 0.6239], ["Si", 0.33, 0.1724, 0.6245], ["Si", 0.499, 0.5048, 0.6249], ["Si", 0.6686, 0.8396, 0.6212], ["Si", 0.5013, 0.006, 0.6225], ["Si", 0.665, 0.3366, 0.621], ["Si", 0.8332, 0.6757, 0.6225], ["Si", 0.8306, 0.1731, 0.6218], ["C", 0.1676, 0.6733, 0.6094], ["C", 0.3331, 0.0054, 0.6098], ["C", 0.1656, 0.1724, 0.6092], ["C", 0.3346, 0.5074, 0.6096], ["C", 0.502, 0.8401, 0.6084], ["C", 0.4981, 0.3373, 0.6095], ["C", 0.6653, 0.6707, 0.609], ["C", 0.8361, 0.0073, 0.6087], ["C", 0.6652, 0.1713, 0.6073], ["C", 0.8317, 0.5063, 0.6088], ["C", 0.0014, 0.8386, 0.6092], ["C", 0.0003, 0.34, 0.6103], ["Si", 0.1669, 0.6679, 0.5663], ["Si", 0.3329, 0.0009, 0.5664], ["Si", 0.1664, 0.1676, 0.5664], ["Si", 0.3336, 0.5012, 0.5666], ["Si", 0.5, 0.8342, 0.5657], ["Si", 0.499, 0.3337, 0.5662], ["Si", 0.6659, 0.6668, 0.566], ["Si", 0.8344, 0.0015, 0.5658], ["Si", 0.6661, 0.167, 0.5651], ["Si", 0.8332, 0.5013, 0.5658], ["Si", 0.0006, 0.8342, 0.5662], ["Si", 0.0006, 0.3346, 0.5665], ["C", 0.1667, 0.5, 0.5518], ["C", 0.3333, 0.8333, 0.5518], ["C", 0.1667, 1.0, 0.5518], ["C", 0.3333, 0.3333, 0.5518], ["C", 0.5, 0.6667, 0.5518], ["C", 0.5, 0.1667, 0.5518], ["C", 0.6667, 0.5, 0.5518], ["C", 0.8333, 0.8333, 0.5518], ["C", 0.6667, 1.0, 0.5518], ["C", 0.8333, 0.3333, 0.5518], ["C", 0.0, 0.6667, 0.5518], ["C", 0.0, 0.1667, 0.5518], ["Si", 0.1667, 0.5, 0.5087], ["Si", 0.3333, 0.8333, 0.5087], ["Si", 0.1667, 1.0, 0.5087], ["Si", 0.3333, 0.3333, 0.5087], ["Si", 0.5, 0.6667, 0.5087], ["Si", 0.5, 0.1667, 0.5087], ["Si", 0.6667, 0.5, 0.5087], ["Si", 0.8333, 0.8333, 0.5087], ["Si", 0.6667, 1.0, 0.5087], ["Si", 0.8333, 0.3333, 0.5087], ["Si", 0.0, 0.6667, 0.5087], ["Si", 0.0, 0.1667, 0.5087], ["C", 0.1667, 0.6667, 0.4944], ["C", 0.3333, 0.0, 0.4944], ["C", 0.1667, 0.1667, 0.4944], ["C", 0.3333, 0.5, 0.4944], ["C", 0.5, 0.8333, 0.4944], ["C", 0.5, 0.3333, 0.4944], ["C", 0.6667, 0.6667, 0.4944], ["C", 0.8333, 0.0, 0.4944], ["C", 0.6667, 0.1667, 0.4944], ["C", 0.8333, 0.5, 0.4944], ["C", 0.0, 0.8333, 0.4944], ["C", 0.0, 0.3333, 0.4944], ["Si", 0.1667, 0.6667, 0.4514], ["Si", 0.3333, 0.0, 0.4514], ["Si", 0.1667, 0.1667, 0.4514], ["Si", 0.3333, 0.5, 0.4514], ["Si", 0.5, 0.8333, 0.4514], ["Si", 0.5, 0.3333, 0.4514], ["Si", 0.6667, 0.6667, 0.4514], ["Si", 0.8333, 0.0, 0.4514], ["Si", 0.6667, 0.1667, 0.4514], ["Si", 0.8333, 0.5, 0.4514], ["Si", 0.0, 0.8333, 0.4514], ["Si", 0.0, 0.3333, 0.4514], ["C", 1.0, 0.5, 0.4373], ["C", 0.1667, 0.8333, 0.4373], ["C", 0.0, 0.0, 0.4373], ["C", 0.1667, 0.3333, 0.4373], ["C", 0.3333, 0.6667, 0.4373], ["C", 0.3333, 0.1667, 0.4373], ["C", 0.5, 0.5, 0.4373], ["C", 0.6667, 0.8333, 0.4373], ["C", 0.5, 1.0, 0.4373], ["C", 0.6667, 0.3333, 0.4373], ["C", 0.8333, 0.6667, 0.4373], ["C", 0.8333, 0.1667, 0.4373], ["Si", 1.0, 0.5, 0.3942], ["Si", 0.1667, 0.8333, 0.3942], ["Si", 0.0, 0.0, 0.3942], ["Si", 0.1667, 0.3333, 0.3942], ["Si", 0.3333, 0.6667, 0.3942], ["Si", 0.3333, 0.1667, 0.3942], ["Si", 0.5, 0.5, 0.3942], ["Si", 0.6667, 0.8333, 0.3942], ["Si", 0.5, 1.0, 0.3942], ["Si", 0.6667, 0.3333, 0.3942], ["Si", 0.8333, 0.6667, 0.3942], ["Si", 0.8333, 0.1667, 0.3942], ["C", 0.1667, 0.6667, 0.3798], ["C", 0.3333, 0.0, 0.3798], ["C", 0.1667, 0.1667, 0.3798], ["C", 0.3333, 0.5, 0.3798], ["C", 0.5, 0.8333, 0.3798], ["C", 0.5, 0.3333, 0.3798], ["C", 0.6667, 0.6667, 0.3798], ["C", 0.8333, 0.0, 0.3798], ["C", 0.6667, 0.1667, 0.3798], ["C", 0.8333, 0.5, 0.3798], ["C", 0.0, 0.8333, 0.3798], ["C", 0.0, 0.3333, 0.3798], ["H", 0.1667, 0.6667, 0.3555], ["H", 0.3333, 0.0, 0.3555], ["H", 0.1667, 0.1667, 0.3555], ["H", 0.3333, 0.5, 0.3555], ["H", 0.5, 0.8333, 0.3555], ["H", 0.5, 0.3333, 0.3555], ["H", 0.6667, 0.6667, 0.3555], ["H", 0.8333, 0.0, 0.3555], ["H", 0.6667, 0.1667, 0.3555], ["H", 0.8333, 0.5, 0.3555], ["H", 0.0, 0.8333, 0.3555], ["H", 0.0, 0.3333, 0.3555], ["Si", 0.0024, 0.5033, 0.9986], ["Si", 0.1698, 0.8363, 0.998], ["Si", 0.9968, 0.9991, 0.9992], ["Si", 0.1638, 0.3336, 0.9997], ["Si", 0.335, 0.6679, 0.0003], ["Si", 0.3283, 0.1732, 0.0015], ["Si", 0.5033, 0.5043, 0.9994], ["Si", 0.6678, 0.833, 0.0009], ["Si", 0.4991, 0.002, 0.9996], ["Si", 0.6612, 0.3295, 0.9996], ["Si", 0.8329, 0.6639, 0.9986], ["Si", 0.8294, 0.1628, 0.9989], ["C", 0.1688, 0.6695, 0.0138], ["C", 0.3323, 0.0039, 0.0136], ["C", 0.1609, 0.1665, 0.0148], ["C", 0.3341, 0.5008, 0.0136], ["C", 0.5004, 0.8349, 0.0138], ["C", 0.4992, 0.3366, 0.0145], ["C", 0.6688, 0.6676, 0.0145], ["C", 0.8322, 0.9993, 0.0147], ["C", 0.6655, 0.1666, 0.0139], ["C", 0.832, 0.4972, 0.0131], ["C", 0.0006, 0.8325, 0.0124], ["C", 0.9969, 0.3335, 0.013], ["Si", 0.167, 0.6673, 0.0569], ["Si", 0.3328, 0.0004, 0.0569], ["Si", 0.1652, 0.1664, 0.0574], ["Si", 0.3336, 0.5001, 0.057], ["Si", 0.5001, 0.8338, 0.0571], ["Si", 0.5002, 0.3343, 0.0574], ["Si", 0.6673, 0.6667, 0.0572], ["Si", 0.8333, 1.0, 0.0573], ["Si", 0.6667, 0.1668, 0.057], ["Si", 0.8331, 0.4993, 0.0566], ["Si", 0.0002, 0.8331, 0.0564], ["Si", 0.9991, 0.3333, 0.0566], ["C", 0.1667, 0.5, 0.0715], ["C", 0.3333, 0.8333, 0.0715], ["C", 0.1667, 1.0, 0.0715], ["C", 0.3333, 0.3333, 0.0715], ["C", 0.5, 0.6667, 0.0715], ["C", 0.5, 0.1667, 0.0715], ["C", 0.6667, 0.5, 0.0715], ["C", 0.8333, 0.8333, 0.0715], ["C", 0.6667, 1.0, 0.0715], ["C", 0.8333, 0.3333, 0.0715], ["C", 0.0, 0.6667, 0.0715], ["C", 0.0, 0.1667, 0.0715], ["Si", 0.1667, 0.5, 0.1145], ["Si", 0.3333, 0.8333, 0.1145], ["Si", 0.1667, 1.0, 0.1145], ["Si", 0.3333, 0.3333, 0.1145], ["Si", 0.5, 0.6667, 0.1145], ["Si", 0.5, 0.1667, 0.1145], ["Si", 0.6667, 0.5, 0.1145], ["Si", 0.8333, 0.8333, 0.1145], ["Si", 0.6667, 1.0, 0.1145], ["Si", 0.8333, 0.3333, 0.1145], ["Si", 0.0, 0.6667, 0.1145], ["Si", 0.0, 0.1667, 0.1145], ["C", 0.1667, 0.6667, 0.1289], ["C", 0.3333, 0.0, 0.1289], ["C", 0.1667, 0.1667, 0.1289], ["C", 0.3333, 0.5, 0.1289], ["C", 0.5, 0.8333, 0.1289], ["C", 0.5, 0.3333, 0.1289], ["C", 0.6667, 0.6667, 0.1289], ["C", 0.8333, 0.0, 0.1289], ["C", 0.6667, 0.1667, 0.1289], ["C", 0.8333, 0.5, 0.1289], ["C", 0.0, 0.8333, 0.1289], ["C", 0.0, 0.3333, 0.1289], ["Si", 0.1667, 0.6667, 0.1718], ["Si", 0.3333, 0.0, 0.1718], ["Si", 0.1667, 0.1667, 0.1718], ["Si", 0.3333, 0.5, 0.1718], ["Si", 0.5, 0.8333, 0.1718], ["Si", 0.5, 0.3333, 0.1718], ["Si", 0.6667, 0.6667, 0.1718], ["Si", 0.8333, 0.0, 0.1718], ["Si", 0.6667, 0.1667, 0.1718], ["Si", 0.8333, 0.5, 0.1718], ["Si", 0.0, 0.8333, 0.1718], ["Si", 0.0, 0.3333, 0.1718], ["C", 1.0, 0.5, 0.186], ["C", 0.1667, 0.8333, 0.186], ["C", 0.0, 0.0, 0.186], ["C", 0.1667, 0.3333, 0.186], ["C", 0.3333, 0.6667, 0.186], ["C", 0.3333, 0.1667, 0.186], ["C", 0.5, 0.5, 0.186], ["C", 0.6667, 0.8333, 0.186], ["C", 0.5, 1.0, 0.186], ["C", 0.6667, 0.3333, 0.186], ["C", 0.8333, 0.6667, 0.186], ["C", 0.8333, 0.1667, 0.186], ["Si", 1.0, 0.5, 0.229], ["Si", 0.1667, 0.8333, 0.229], ["Si", 0.0, 0.0, 0.229], ["Si", 0.1667, 0.3333, 0.229], ["Si", 0.3333, 0.6667, 0.229], ["Si", 0.3333, 0.1667, 0.229], ["Si", 0.5, 0.5, 0.229], ["Si", 0.6667, 0.8333, 0.229], ["Si", 0.5, 1.0, 0.229], ["Si", 0.6667, 0.3333, 0.229], ["Si", 0.8333, 0.6667, 0.229], ["Si", 0.8333, 0.1667, 0.229], ["C", 0.1667, 0.6667, 0.2434], ["C", 0.3333, 0.0, 0.2434], ["C", 0.1667, 0.1667, 0.2434], ["C", 0.3333, 0.5, 0.2434], ["C", 0.5, 0.8333, 0.2434], ["C", 0.5, 0.3333, 0.2434], ["C", 0.6667, 0.6667, 0.2434], ["C", 0.8333, 0.0, 0.2434], ["C", 0.6667, 0.1667, 0.2434], ["C", 0.8333, 0.5, 0.2434], ["C", 0.0, 0.8333, 0.2434], ["C", 0.0, 0.3333, 0.2434], ["H", 0.1667, 0.6667, 0.2677], ["H", 0.3333, 0.0, 0.2677], ["H", 0.1667, 0.1667, 0.2677], ["H", 0.3333, 0.5, 0.2677], ["H", 0.5, 0.8333, 0.2677], ["H", 0.5, 0.3333, 0.2677], ["H", 0.6667, 0.6667, 0.2677], ["H", 0.8333, 0.0, 0.2677], ["H", 0.6667, 0.1667, 0.2677], ["H", 0.8333, 0.5, 0.2677], ["H", 0.0, 0.8333, 0.2677], ["H", 0.0, 0.3333, 0.2677], ["Hf", 0.0825, 0.641, 0.7548], ["O", 0.8284, 0.6791, 0.6605], ["O", 0.8958, 0.0848, 0.8562], ["O", 0.1764, 0.8532, 0.6622], ["O", 0.8962, 0.8632, 0.8986], ["Hf", 0.7494, 0.5313, 0.8115], ["Hf", 0.6108, 0.0273, 0.7976], ["O", 0.0257, 0.5272, 0.9615], ["O", 0.2247, 0.0893, 0.9135], ["O", 0.9304, 0.3197, 0.8635], ["O", 0.7969, 0.4794, 0.8993], ["O", 0.1648, 0.3339, 0.963], ["Hf", 0.9667, 0.5225, 0.8763], ["O", 0.3599, 0.4751, 0.9143], ["O", 0.6234, 0.9201, 0.8365], ["O", 0.6678, 0.3969, 0.7703], ["Hf", 0.9746, 0.8662, 0.7622], ["O", 0.9488, 0.4263, 0.7746], ["O", 0.1583, 0.5384, 0.8402], ["O", 0.3868, 0.4918, 0.7285], ["O", 0.1293, 0.0159, 0.7882], ["O", 0.9071, 0.4792, 0.7215], ["O", 0.6748, 0.3264, 0.6593], ["O", 0.1894, 0.7803, 0.7923], ["O", 0.7486, 0.6921, 0.8461], ["Hf", 0.139, 0.9969, 0.6952], ["O", 0.7515, 0.9883, 0.7063], ["O", 0.5106, 0.3031, 0.9106], ["O", 0.9924, 0.1716, 0.9124], ["O", 0.3453, 0.0303, 0.7068], ["O", 0.9044, 0.6674, 0.7759], ["Hf", 0.8356, 0.0008, 0.9345], ["Hf", 0.6338, 0.7483, 0.8193], ["Hf", 0.8219, 0.5065, 0.6831], ["O", 0.6421, 0.1844, 0.7097], ["Hf", 0.2811, 0.5168, 0.8763], ["O", 0.9359, 0.9075, 0.7193], ["Hf", 0.18, 0.6706, 0.9351], ["O", 0.1858, 0.1766, 0.7137], ["O", 0.6183, 0.7223, 0.7346], ["Be", 0.7646, 0.7304, 0.8828], ["O", 0.5155, 0.019, 0.6602], ["Be", 0.7544, 0.0138, 0.6733], ["O", 0.4899, 0.8831, 0.7228], ["O", 0.3208, 0.1898, 0.9643], ["Be", 0.7946, 0.1646, 0.8525], ["O", 0.8215, 0.6419, 0.9617], ["O", 0.9175, 0.5314, 0.832], ["Be", 0.6481, 0.0213, 0.7249], ["Be", 0.4823, 0.1759, 0.712], ["Hf", 0.5098, 0.9144, 0.8776], ["O", 0.4943, 0.0099, 0.9626], ["Hf", 0.5817, 0.508, 0.7439], ["O", 0.1144, 0.5053, 0.9026], ["Hf", 0.9957, 0.0508, 0.8222], ["O", 0.373, 0.721, 0.9021], ["O", 0.4989, 0.7977, 0.786], ["O", 0.4974, 0.3266, 0.7167], ["O", 0.6058, 0.5906, 0.7893], ["Be", 0.0043, 0.2215, 0.8779], ["O", 0.3164, 0.1774, 0.6616], ["Hf", 0.329, 0.3485, 0.691], ["O", 0.3467, 0.7087, 0.6601], ["Hf", 0.2696, 0.9824, 0.8161], ["O", 0.8145, 0.1361, 0.9622], ["Hf", 0.408, 0.6849, 0.7437], ["O", 0.7972, 0.1603, 0.6591], ["O", 0.3441, 0.6722, 0.9618], ["O", 0.0927, 0.7323, 0.897], ["O", 0.6148, 0.3808, 0.838], ["O", 0.435, 0.6372, 0.8419], ["Hf", 0.3376, 0.8455, 0.6905], ["O", 0.2328, 0.6743, 0.7206], ["O", 0.1789, 0.3026, 0.8748], ["O", 0.1863, 0.8361, 0.9602], ["O", 0.6671, 0.8267, 0.963], ["O", 0.9844, 0.9974, 0.962], ["O", 0.3478, 0.1306, 0.8485], ["O", 0.7824, 0.201, 0.8157], ["Hf", 0.7504, 0.7924, 0.6984], ["O", 0.6482, 0.133, 0.8684], ["Hf", 0.99, 0.3704, 0.8156], ["O", 0.1854, 0.3516, 0.6615], ["Hf", 0.0955, 0.918, 0.8893], ["O", 0.7085, 0.1014, 0.7575], ["O", 0.0741, 0.2494, 0.8069], ["Hf", 0.5304, 0.234, 0.8692], ["O", 0.8348, 0.9038, 0.7956], ["O", 0.6861, 0.8563, 0.6586], ["O", 0.0782, 0.9365, 0.8447], ["O", 0.5215, 0.5227, 0.9617], ["Be", 0.6542, 0.1718, 0.673], ["Hf", 0.6794, 0.493, 0.9333], ["O", 0.3478, 0.8649, 0.8423], ["Hf", 0.3058, 0.6982, 0.8137], ["O", 0.9881, 0.5227, 0.66], ["Hf", 0.4275, 0.1208, 0.9376], ["O", 0.4977, 0.4983, 0.6618], ["O", 0.4164, 0.0125, 0.8993], ["O", 0.9998, 0.9934, 0.661], ["O", 0.6455, 0.6341, 0.9064], ["O", 0.7424, 0.5988, 0.7136], ["O", 0.1013, 0.823, 0.7337], ["Hf", 0.2062, 0.2655, 0.9252], ["O", 0.6454, 0.8928, 0.9076], ["Hf", 0.771, 0.3142, 0.7488], ["Hf", 0.5134, 0.6846, 0.9315], ["O", 0.6331, 0.3165, 0.962], ["O", 0.2357, 0.5818, 0.7742], ["O", 0.4584, 0.0712, 0.7937]]}, "structure_after_r2scan": {"lattice_angstrom": [[9.228, 5.328, 0.0], [-9.228, 5.328, 0.0], [0.0, 0.0, 43.971]], "sites_fractional": [["Si", 0.0011, 0.5045, 0.6233], ["Si", 0.1673, 0.8357, 0.6246], ["Si", 0.9978, 0.004, 0.6237], ["Si", 0.169, 0.3379, 0.6248], ["Si", 0.3356, 0.6722, 0.6239], ["Si", 0.3288, 0.167, 0.6243], ["Si", 0.4991, 0.501, 0.6251], ["Si", 0.6686, 0.8345, 0.6221], ["Si", 0.5015, 0.0015, 0.6229], ["Si", 0.666, 0.3316, 0.6213], ["Si", 0.8324, 0.6698, 0.6231], ["Si", 0.8309, 0.1676, 0.6221], ["C", 0.1674, 0.67, 0.6095], ["C", 0.3333, 0.0017, 0.61], ["C", 0.1649, 0.1689, 0.6094], ["C", 0.3345, 0.5039, 0.6099], ["C", 0.5022, 0.8359, 0.6088], ["C", 0.4983, 0.3332, 0.6101], ["C", 0.6654, 0.6662, 0.6092], ["C", 0.8339, 0.0027, 0.6081], ["C", 0.6658, 0.167, 0.6077], ["C", 0.8323, 0.5023, 0.609], ["C", 0.0006, 0.8364, 0.6103], ["C", 0.0002, 0.3357, 0.6103], ["Si", 0.1669, 0.6674, 0.5664], ["Si", 0.3331, 0.0002, 0.5665], ["Si", 0.1662, 0.167, 0.5664], ["Si", 0.3337, 0.5008, 0.5667], ["Si", 0.5004, 0.8336, 0.566], ["Si", 0.4991, 0.3331, 0.5665], ["Si", 0.6658, 0.666, 0.5662], ["Si", 0.8337, 0.0007, 0.5656], ["Si", 0.6661, 0.1662, 0.5653], ["Si", 0.8331, 0.5006, 0.5659], ["Si", 0.0004, 0.834, 0.5665], ["Si", 0.0004, 0.3337, 0.5665], ["C", 0.1667, 0.5, 0.5518], ["C", 0.3333, 0.8333, 0.5518], ["C", 0.1667, 1.0, 0.5518], ["C", 0.3333, 0.3333, 0.5518], ["C", 0.5, 0.6667, 0.5518], ["C", 0.5, 0.1667, 0.5518], ["C", 0.6667, 0.5, 0.5518], ["C", 0.8333, 0.8333, 0.5518], ["C", 0.6667, 1.0, 0.5518], ["C", 0.8333, 0.3333, 0.5518], ["C", 0.0, 0.6667, 0.5518], ["C", 0.0, 0.1667, 0.5518], ["Si", 0.1667, 0.5, 0.5087], ["Si", 0.3333, 0.8333, 0.5087], ["Si", 0.1667, 1.0, 0.5087], ["Si", 0.3333, 0.3333, 0.5087], ["Si", 0.5, 0.6667, 0.5087], ["Si", 0.5, 0.1667, 0.5087], ["Si", 0.6667, 0.5, 0.5087], ["Si", 0.8333, 0.8333, 0.5087], ["Si", 0.6667, 1.0, 0.5087], ["Si", 0.8333, 0.3333, 0.5087], ["Si", 0.0, 0.6667, 0.5087], ["Si", 0.0, 0.1667, 0.5087], ["C", 0.1667, 0.6667, 0.4944], ["C", 0.3333, 0.0, 0.4944], ["C", 0.1667, 0.1667, 0.4944], ["C", 0.3333, 0.5, 0.4944], ["C", 0.5, 0.8333, 0.4944], ["C", 0.5, 0.3333, 0.4944], ["C", 0.6667, 0.6667, 0.4944], ["C", 0.8333, 0.0, 0.4944], ["C", 0.6667, 0.1667, 0.4944], ["C", 0.8333, 0.5, 0.4944], ["C", 0.0, 0.8333, 0.4944], ["C", 0.0, 0.3333, 0.4944], ["Si", 0.1667, 0.6667, 0.4514], ["Si", 0.3333, 0.0, 0.4514], ["Si", 0.1667, 0.1667, 0.4514], ["Si", 0.3333, 0.5, 0.4514], ["Si", 0.5, 0.8333, 0.4514], ["Si", 0.5, 0.3333, 0.4514], ["Si", 0.6667, 0.6667, 0.4514], ["Si", 0.8333, 0.0, 0.4514], ["Si", 0.6667, 0.1667, 0.4514], ["Si", 0.8333, 0.5, 0.4514], ["Si", 0.0, 0.8333, 0.4514], ["Si", 0.0, 0.3333, 0.4514], ["C", 1.0, 0.5, 0.4373], ["C", 0.1667, 0.8333, 0.4373], ["C", 0.0, 0.0, 0.4373], ["C", 0.1667, 0.3333, 0.4373], ["C", 0.3333, 0.6667, 0.4373], ["C", 0.3333, 0.1667, 0.4373], ["C", 0.5, 0.5, 0.4373], ["C", 0.6667, 0.8333, 0.4373], ["C", 0.5, 1.0, 0.4373], ["C", 0.6667, 0.3333, 0.4373], ["C", 0.8333, 0.6667, 0.4373], ["C", 0.8333, 0.1667, 0.4373], ["Si", 1.0, 0.5, 0.3942], ["Si", 0.1667, 0.8333, 0.3942], ["Si", 0.0, 0.0, 0.3942], ["Si", 0.1667, 0.3333, 0.3942], ["Si", 0.3333, 0.6667, 0.3942], ["Si", 0.3333, 0.1667, 0.3942], ["Si", 0.5, 0.5, 0.3942], ["Si", 0.6667, 0.8333, 0.3942], ["Si", 0.5, 1.0, 0.3942], ["Si", 0.6667, 0.3333, 0.3942], ["Si", 0.8333, 0.6667, 0.3942], ["Si", 0.8333, 0.1667, 0.3942], ["C", 0.1667, 0.6667, 0.3798], ["C", 0.3333, 0.0, 0.3798], ["C", 0.1667, 0.1667, 0.3798], ["C", 0.3333, 0.5, 0.3798], ["C", 0.5, 0.8333, 0.3798], ["C", 0.5, 0.3333, 0.3798], ["C", 0.6667, 0.6667, 0.3798], ["C", 0.8333, 0.0, 0.3798], ["C", 0.6667, 0.1667, 0.3798], ["C", 0.8333, 0.5, 0.3798], ["C", 0.0, 0.8333, 0.3798], ["C", 0.0, 0.3333, 0.3798], ["H", 0.1667, 0.6667, 0.3555], ["H", 0.3333, 0.0, 0.3555], ["H", 0.1667, 0.1667, 0.3555], ["H", 0.3333, 0.5, 0.3555], ["H", 0.5, 0.8333, 0.3555], ["H", 0.5, 0.3333, 0.3555], ["H", 0.6667, 0.6667, 0.3555], ["H", 0.8333, 0.0, 0.3555], ["H", 0.6667, 0.1667, 0.3555], ["H", 0.8333, 0.5, 0.3555], ["H", 0.0, 0.8333, 0.3555], ["H", 0.0, 0.3333, 0.3555], ["Si", 0.002, 0.4996, 0.9992], ["Si", 0.172, 0.8334, 0.9974], ["Si", 0.9969, 0.9956, 0.9993], ["Si", 0.1635, 0.3294, 0.9999], ["Si", 0.3355, 0.6641, 0.0004], ["Si", 0.3294, 0.1698, 0.0013], ["Si", 0.5032, 0.4993, 0.0001], ["Si", 0.6666, 0.828, 0.0012], ["Si", 0.5013, 0.0, 0.0001], ["Si", 0.665, 0.3279, 0.0009], ["Si", 0.8315, 0.6588, 0.998], ["Si", 0.8293, 0.1592, 0.9992], ["C", 0.1695, 0.6669, 0.0135], ["C", 0.333, 0.0009, 0.0135], ["C", 0.1617, 0.1632, 0.0148], ["C", 0.3338, 0.4971, 0.0137], ["C", 0.5004, 0.8318, 0.014], ["C", 0.4995, 0.3325, 0.0147], ["C", 0.6688, 0.6638, 0.0146], ["C", 0.8322, 0.9956, 0.0147], ["C", 0.6669, 0.1635, 0.0146], ["C", 0.8341, 0.4962, 0.0138], ["C", 0.0012, 0.8289, 0.0116], ["C", 0.9971, 0.3304, 0.0131], ["Si", 0.1671, 0.6671, 0.0568], ["Si", 0.3327, 0.9999, 0.0568], ["Si", 0.1652, 0.1658, 0.0574], ["Si", 0.3335, 0.4994, 0.057], ["Si", 0.5001, 0.8332, 0.0572], ["Si", 0.4999, 0.3335, 0.0574], ["Si", 0.6675, 0.6661, 0.0572], ["Si", 0.8332, 0.9993, 0.0573], ["Si", 0.667, 0.1661, 0.0573], ["Si", 0.8337, 0.4994, 0.0568], ["Si", 0.0003, 0.8322, 0.0561], ["Si", 0.9989, 0.3326, 0.0566], ["C", 0.1667, 0.5, 0.0715], ["C", 0.3333, 0.8333, 0.0715], ["C", 0.1667, 1.0, 0.0715], ["C", 0.3333, 0.3333, 0.0715], ["C", 0.5, 0.6667, 0.0715], ["C", 0.5, 0.1667, 0.0715], ["C", 0.6667, 0.5, 0.0715], ["C", 0.8333, 0.8333, 0.0715], ["C", 0.6667, 1.0, 0.0715], ["C", 0.8333, 0.3333, 0.0715], ["C", 0.0, 0.6667, 0.0715], ["C", 0.0, 0.1667, 0.0715], ["Si", 0.1667, 0.5, 0.1145], ["Si", 0.3333, 0.8333, 0.1145], ["Si", 0.1667, 1.0, 0.1145], ["Si", 0.3333, 0.3333, 0.1145], ["Si", 0.5, 0.6667, 0.1145], ["Si", 0.5, 0.1667, 0.1145], ["Si", 0.6667, 0.5, 0.1145], ["Si", 0.8333, 0.8333, 0.1145], ["Si", 0.6667, 1.0, 0.1145], ["Si", 0.8333, 0.3333, 0.1145], ["Si", 0.0, 0.6667, 0.1145], ["Si", 0.0, 0.1667, 0.1145], ["C", 0.1667, 0.6667, 0.1289], ["C", 0.3333, 0.0, 0.1289], ["C", 0.1667, 0.1667, 0.1289], ["C", 0.3333, 0.5, 0.1289], ["C", 0.5, 0.8333, 0.1289], ["C", 0.5, 0.3333, 0.1289], ["C", 0.6667, 0.6667, 0.1289], ["C", 0.8333, 0.0, 0.1289], ["C", 0.6667, 0.1667, 0.1289], ["C", 0.8333, 0.5, 0.1289], ["C", 0.0, 0.8333, 0.1289], ["C", 0.0, 0.3333, 0.1289], ["Si", 0.1667, 0.6667, 0.1718], ["Si", 0.3333, 0.0, 0.1718], ["Si", 0.1667, 0.1667, 0.1718], ["Si", 0.3333, 0.5, 0.1718], ["Si", 0.5, 0.8333, 0.1718], ["Si", 0.5, 0.3333, 0.1718], ["Si", 0.6667, 0.6667, 0.1718], ["Si", 0.8333, 0.0, 0.1718], ["Si", 0.6667, 0.1667, 0.1718], ["Si", 0.8333, 0.5, 0.1718], ["Si", 0.0, 0.8333, 0.1718], ["Si", 0.0, 0.3333, 0.1718], ["C", 1.0, 0.5, 0.186], ["C", 0.1667, 0.8333, 0.186], ["C", 0.0, 0.0, 0.186], ["C", 0.1667, 0.3333, 0.186], ["C", 0.3333, 0.6667, 0.186], ["C", 0.3333, 0.1667, 0.186], ["C", 0.5, 0.5, 0.186], ["C", 0.6667, 0.8333, 0.186], ["C", 0.5, 1.0, 0.186], ["C", 0.6667, 0.3333, 0.186], ["C", 0.8333, 0.6667, 0.186], ["C", 0.8333, 0.1667, 0.186], ["Si", 1.0, 0.5, 0.229], ["Si", 0.1667, 0.8333, 0.229], ["Si", 0.0, 0.0, 0.229], ["Si", 0.1667, 0.3333, 0.229], ["Si", 0.3333, 0.6667, 0.229], ["Si", 0.3333, 0.1667, 0.229], ["Si", 0.5, 0.5, 0.229], ["Si", 0.6667, 0.8333, 0.229], ["Si", 0.5, 1.0, 0.229], ["Si", 0.6667, 0.3333, 0.229], ["Si", 0.8333, 0.6667, 0.229], ["Si", 0.8333, 0.1667, 0.229], ["C", 0.1667, 0.6667, 0.2434], ["C", 0.3333, 0.0, 0.2434], ["C", 0.1667, 0.1667, 0.2434], ["C", 0.3333, 0.5, 0.2434], ["C", 0.5, 0.8333, 0.2434], ["C", 0.5, 0.3333, 0.2434], ["C", 0.6667, 0.6667, 0.2434], ["C", 0.8333, 0.0, 0.2434], ["C", 0.6667, 0.1667, 0.2434], ["C", 0.8333, 0.5, 0.2434], ["C", 0.0, 0.8333, 0.2434], ["C", 0.0, 0.3333, 0.2434], ["H", 0.1667, 0.6667, 0.2677], ["H", 0.3333, 0.0, 0.2677], ["H", 0.1667, 0.1667, 0.2677], ["H", 0.3333, 0.5, 0.2677], ["H", 0.5, 0.8333, 0.2677], ["H", 0.5, 0.3333, 0.2677], ["H", 0.6667, 0.6667, 0.2677], ["H", 0.8333, 0.0, 0.2677], ["H", 0.6667, 0.1667, 0.2677], ["H", 0.8333, 0.5, 0.2677], ["H", 0.0, 0.8333, 0.2677], ["H", 0.0, 0.3333, 0.2677], ["Hf", 0.0849, 0.6186, 0.7554], ["O", 0.8281, 0.6656, 0.6613], ["O", 0.8943, 0.0581, 0.8564], ["O", 0.1764, 0.8485, 0.6626], ["O", 0.8819, 0.8351, 0.899], ["Hf", 0.7455, 0.5023, 0.8115], ["Hf", 0.614, 0.002, 0.7966], ["O", 0.0242, 0.5218, 0.962], ["O", 0.202, 0.055, 0.9144], ["O", 0.9272, 0.2922, 0.8642], ["O", 0.7802, 0.4422, 0.8993], ["O", 0.1607, 0.324, 0.9632], ["Hf", 0.9547, 0.4902, 0.8774], ["O", 0.3523, 0.452, 0.9158], ["O", 0.6203, 0.8964, 0.8364], ["O", 0.6677, 0.3727, 0.7698], ["Hf", 0.9737, 0.8405, 0.7615], ["O", 0.9475, 0.4022, 0.7754], ["O", 0.1569, 0.5094, 0.8401], ["O", 0.387, 0.4776, 0.7285], ["O", 0.1253, 0.9868, 0.789], ["O", 0.9129, 0.4629, 0.7218], ["O", 0.6799, 0.3163, 0.6592], ["O", 0.1832, 0.7493, 0.7942], ["O", 0.7449, 0.6666, 0.8468], ["Hf", 0.1434, 0.9932, 0.6944], ["O", 0.7788, 0.98, 0.7064], ["O", 0.4954, 0.2655, 0.9132], ["O", 0.987, 0.1527, 0.9128], ["O", 0.3447, 0.0201, 0.7077], ["O", 0.903, 0.6445, 0.7765], ["Hf", 0.8274, 0.9896, 0.9355], ["Hf", 0.6324, 0.7228, 0.8196], ["Hf", 0.8257, 0.4911, 0.6835], ["O", 0.6479, 0.1827, 0.7089], ["Hf", 0.2774, 0.4906, 0.8769], ["O", 0.9416, 0.8747, 0.7168], ["Hf", 0.1774, 0.6515, 0.9344], ["O", 0.181, 0.1674, 0.7136], ["O", 0.6228, 0.7049, 0.7348], ["Be", 0.7522, 0.7028, 0.8831], ["O", 0.5152, 0.013, 0.6607], ["Be", 0.8291, 0.022, 0.6733], ["O", 0.5036, 0.8689, 0.7211], ["O", 0.318, 0.1799, 0.9639], ["Be", 0.791, 0.1365, 0.853], ["O", 0.8153, 0.6313, 0.9612], ["O", 0.9137, 0.5052, 0.8331], ["Be", 0.6658, 0.9932, 0.7251], ["Be", 0.486, 0.1661, 0.7108], ["Hf", 0.5046, 0.8886, 0.877], ["O", 0.4974, 0.006, 0.9631], ["Hf", 0.581, 0.4883, 0.7439], ["O", 0.1106, 0.4831, 0.9032], ["Hf", 0.9944, 0.0253, 0.8219], ["O", 0.368, 0.6969, 0.9023], ["O", 0.4996, 0.7735, 0.786], ["O", 0.4914, 0.311, 0.7162], ["O", 0.6037, 0.5652, 0.7898], ["Be", 0.002, 0.1953, 0.878], ["O", 0.3094, 0.1656, 0.6617], ["Hf", 0.3272, 0.3405, 0.6905], ["O", 0.3444, 0.7, 0.6603], ["Hf", 0.2691, 0.9559, 0.8168], ["O", 0.8126, 0.1292, 0.9625], ["Hf", 0.4114, 0.6698, 0.7433], ["O", 0.8062, 0.1478, 0.6597], ["O", 0.3427, 0.6628, 0.962], ["O", 0.0764, 0.7018, 0.8979], ["O", 0.6157, 0.3564, 0.8391], ["O", 0.4354, 0.6157, 0.8431], ["Hf", 0.3437, 0.8382, 0.6909], ["O", 0.2408, 0.6661, 0.7211], ["O", 0.1768, 0.2774, 0.8758], ["O", 0.1982, 0.8372, 0.959], ["O", 0.6628, 0.8158, 0.9634], ["O", 0.9833, 0.9933, 0.9621], ["O", 0.3568, 0.1079, 0.848], ["O", 0.7783, 0.1747, 0.8168], ["Hf", 0.7484, 0.7707, 0.6973], ["O", 0.6468, 0.1072, 0.8702], ["Hf", 0.9865, 0.3431, 0.816], ["O", 0.1836, 0.3447, 0.6616], ["Hf", 0.0773, 0.8862, 0.8899], ["O", 0.7145, 0.0812, 0.7566], ["O", 0.0715, 0.2238, 0.8071], ["Hf", 0.5326, 0.2118, 0.8714], ["O", 0.8295, 0.88, 0.7961], ["O", 0.6937, 0.8452, 0.6589], ["O", 0.0793, 0.9167, 0.8457], ["O", 0.519, 0.5104, 0.9624], ["Be", 0.6631, 0.1553, 0.6733], ["Hf", 0.671, 0.4691, 0.9344], ["O", 0.3395, 0.834, 0.8431], ["Hf", 0.3038, 0.671, 0.8139], ["O", 0.9927, 0.5155, 0.6602], ["Hf", 0.3895, 0.0703, 0.9373], ["O", 0.4971, 0.4934, 0.6623], ["O", 0.4047, 0.9807, 0.8988], ["O", 0.9818, 0.0048, 0.6617], ["O", 0.6326, 0.6074, 0.9061], ["O", 0.7424, 0.5778, 0.7142], ["O", 0.1105, 0.8059, 0.7369], ["Hf", 0.1994, 0.2428, 0.927], ["O", 0.6397, 0.8711, 0.908], ["Hf", 0.7743, 0.294, 0.7481], ["Hf", 0.5103, 0.6661, 0.932], ["O", 0.6507, 0.3198, 0.9641], ["O", 0.2382, 0.5607, 0.7736], ["O", 0.4561, 0.037, 0.7938]]}, "definitions": "The barrier for holes is the channel's valence edge less the insulator's, and that for electrons is the insulator's conduction edge less the channel's. By our own rule, the glass's valence edge passes over one filled level for every 20 anions, which in oxides usually puts it 0.2 to 0.7 eV under the highest, and with nitrogen can put it further. Its conduction edge passes over up to as many empty levels that are spread over fewer than ten atoms.", "notes_on_the_results": {"known_limit": "Against 12 measured cases on GaN and SiC, ten of this method's conduction edges were within about 0.8 eV, as often high as low. MgO's was about 3 eV too low, and that of an oxide of Al and Ti 1.5 eV too high. So a change in the barrier for electrons between insulators was no better than predicting none. "}, "run_times": ["r²SCAN and HSE06 on the channel's crystal (8 atoms): 8 s on 16 vCPUs (Intel Xeon).", "melt, quench and vibrations of the glass with PET-MAD, 6 runs (98 atoms): 2,570 to 3,251 s each on 4 vCPUs (AMD EPYC).", "r²SCAN relaxation of the glass in the DFT code, 6 runs (98 atoms): 114 to 414 s each on 16 vCPUs (AMD EPYC, Intel Xeon).", "levels of the glass in the DFT code, once with HSE06 and twice with dielectric-dependent PBE0, 6 runs (98 atoms): 385 to 1,327 s each on 16 vCPUs (AMD EPYC, Intel Xeon).", "melt and quench of the insulator on the channel with PET-MAD, 10 runs (278 atoms): 1,221 to 2,126 s each on 16 vCPUs (AMD EPYC).", "r²SCAN relaxation of the stack in the DFT code, 10 runs (374 atoms): 229 to 441 s each on 16 vCPUs (AMD EPYC, Intel Xeon)."]}